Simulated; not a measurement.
{"formula": "LaMg2GaN", "space_group": "Cmcm", "property": "electric field gradients and quadrupole couplings", "method": {"name": "r²SCAN", "program": "dft", "known_error": "In our tests on 74 crystals, 83 quadrupole couplings of various elements lay typically 10% from the measured ones, and within 25% four times in five, though small ones can be far off."}, "notes": ["The gradients are for atoms at rest. Vzz is the tensor's principal value of largest size. A coupling is the size of eQVzz/h, for the isotope's tabulated quadrupole moment Q (Stone, IAEA, INDC(NDS)-0833, 2021)."], "caution": "Some of these results are doubtful; see the notes after them.", "values": {"sites": {"La": {"Vzz_1e21_V_per_m2": 14.7, "asymmetry": 0.02, "isotope": "139La", "quadrupole_coupling_size_MHz": 73.2, "highest_NQR_line_MHz": 15.7}, "Mg": {"Vzz_1e21_V_per_m2": -2.03, "asymmetry": 0.6, "isotope": "25Mg", "quadrupole_coupling_size_MHz": 9.78, "highest_NQR_line_MHz": 2.76}, "Ga": {"Vzz_1e21_V_per_m2": 8.95, "asymmetry": 0.81, "Vzz_axis": "along a", "isotope": "69Ga", "quadrupole_coupling_size_MHz": 37.0, "highest_NQR_line_MHz": 20.4}, "N": {"Vzz_1e21_V_per_m2": 0.78, "asymmetry": 0.2, "isotope": "14N", "quadrupole_coupling_size_MHz": 0.385, "highest_NQR_line_MHz": 0.308}}}, "structure": {"cell": {"a": 3.694, "b": 13.14, "c": 7.853}, "sites": [["La", "4c", 0, 0.4682, 0.25], ["Mg", "8f", 0, 0.1543, 0.0477], ["Ga", "4c", 0, 0.7443, 0.25], ["N", "4a", 0, 0, 0]], "relaxed_in": "r²SCAN", "starting_structure": "a calculated one from the Alexandria database"}, "ground_state": {"method": "r²SCAN", "program": "dft", "energy_above_hull_meV_per_atom": 84, "magnetic_order": "none"}, "notes_on_the_results": {"notes": ["By Löwdin's projections, Ga's p orbital along the axis of Vzz holds 0.93 electrons, and the two across it 1.24 each on average. These counts move charge from anions to cations, so they compare only between sites with like neighbours, and to about 0.03 electron. In our tests such counts followed large changes of a gradient, but not always those of about 10%.", "At La, Mg and N, a coarser mesh of k-points may change the gradient by up to a quarter, or by 0.04 × 10²¹ V/m² where it is small.", "Where the asymmetry is near 1, Vzz's sign and axis say little."]}, "run_times": {"this_property": ["r²SCAN single point with electric field gradients, 2 runs (10 atoms): 14 s (2,400 k-points) and 15 s (1,120 k-points) on 16 vCPUs (AMD EPYC).", "r²SCAN single point (10 atoms, 540 k-points): 41 s on 4 vCPUs (Intel Xeon).", "Together these used 10 vCPU-minutes."]}}